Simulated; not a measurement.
{"formula": "SrCa3Ni", "space_group": "P-1", "property": "magnetic moments under pressure", "method": {"name": "r²SCAN+rVV10, from cells of slightly less and more volume with the shape and atoms relaxed, at 0 K", "program": "dft", "known_error": "In our tests of r²SCAN on three strongly magnetic metals, the net moment's fall with pressure was within 12% of the measured one in two of them, but three times too small in YFe₂, and in 29 crystals whose d ln m/d ln V was 1 or more, another meta-GGA found no magnetic order in half, and typically differed by a factor of two in the rest."}, "notes": ["Its molecules, chains or layers are only weakly bound to one another, so the modulus, and any slope per GPa, is rough."], "caution": "The crystal's structure or ground state is in some doubt; see the notes after the results.", "structure": {"cell": {"a": 6.704, "b": 7.147, "c": 7.811, "alpha": 100.65, "beta": 101.85, "gamma": 93.67}, "sites": [["Sr", "2i", 0.231, 0.0982, 0.3646], ["Ca", "2i", 0.2126, 0.5772, 0.1785], ["Ca", "2i", 0.2475, 0.6247, 0.7001], ["Ca", "2i", 0.3079, 0.1482, 0.8919], ["Ni", "2i", 0.0484, 0.8446, 0.9652]], "relaxed_in": "r²SCAN+rVV10", "starting_structure": "a calculated one from the Alexandria database"}, "values": {"log_moment_slope_with_log_volume": 4.95, "hydrostatic_bulk_modulus_GPa": 19.5}, "ground_state": {"method": "r²SCAN+rVV10", "program": "dft", "energy_above_hull_meV_per_atom": 43, "magnetic_order": "ferromagnetic", "kind_of_order_is_decided_in_this_method": false}, "notes_on_the_results": {"notes": ["With 2% less and more volume (steps of 0.02 in ln V), and the shape and atoms relaxed, in the same magnetic order, the pressure changes by +0.40 and −0.37 GPa, which is a bulk modulus of 19.5 GPa. Each 1% of volume changes a by 0.45%, b by 0.26% and c by 0.28%, and the angles too.", "The integral of the spin density's size, which is 0.11 μB per atom, changes by −10.24% when squeezed and by +9.55% when stretched, so d ln m/d ln V is 4.95. The net moment changes by −0.014 and +0.007 μB per formula unit.", "The remaining notes are on the crystal's structure and ground state.", "The magnetic order is undecided, since the lowest states are too close to rank with confidence. DFT often gives a metal weak moments that the real one lacks, so this one's may not be real."]}, "run_times": {"this_property": ["r²SCAN+rVV10 relaxation in a fixed cell, 11 runs (10 atoms, 280 k-points, spin-polarised): from 2.6 min (2 steps) to 12 min (4 steps) on 16 vCPUs, summing to 59 min."]}}